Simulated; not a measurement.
{"formula": "Fe4OF7", "space_group": "P2_1", "property": "refractive index and optical absorption", "method": {"name": "r²SCAN+U by independent particles, moved to HSE06's gap, without excitons, local fields, phonons or spin–orbit coupling", "program": "dft", "known_error": "We have no test on magnets, and in our tests on 54 other crystals with direct gaps over 1.2 eV, it missed the refractive index measured below the gap by 3% on average."}, "notes": ["In a magnet one shift for all transitions is crude, and those within an ion's own shell, which colour many such crystals, are missing.", "The onsets share the error of HSE06's gap. In our tests on 44 magnetic insulators of 3d metals, HSE06 missed the measured gap, mostly an edge of absorption, by 0.7 eV on average, and was usually too wide.", "The remaining notes are on the crystal's structure and ground state.", "In our tests on five chlorides and bromides, the gap in r²SCAN with a U was up to 1.5 eV too narrow. We have tested no fluoride, whose gap may be several eV too narrow.", "r²SCAN+U can choose the wrong magnetic order, or give one to a crystal that really has none."], "caution": "Some of these results are doubtful; see the notes after them.", "values": {"refractive_index_at_long_wavelengths": 1.7, "electronic_permittivity": 2.89, "refractive_index_at_589_nm": 1.77, "refractive_index_at_589_nm_by_polarisation": {"at 35° from c": 1.68, "along b": 1.73, "at 26° from a": 1.89}, "birefringence_at_long_wavelengths": 0.131, "birefringence_at_589_nm": 0.206, "abbe_number": null, "onset_of_direct_absorption_at_1_per_μm_eV": 2.41, "onset_above_band_gap_eV": 0.49, "onset_of_direct_absorption_at_10_per_μm_eV": 3.05, "direct_absorption_at_589_nm_per_μm": 0.019, "efficiency_of_an_ideal_solar_cell_0.5_μm_thick_by_direct_absorption_percent": 5.1}, "structure": {"cell": {"a": 5.709, "b": 4.702, "c": 10.786, "beta": 99.1}, "sites": [["Fe", "2a", 0.016, 0, 0.2552], ["Fe", "2a", 0.243, 0.4733, 0.4901], ["Fe", "2a", 0.2463, 0.9895, 0.9936], ["Fe", "2a", 0.4806, 0.4653, 0.2546], ["O", "2a", 0.2409, 0.2925, 0.3171], ["F", "2a", 0.0304, 0.7932, 0.4282], ["F", "2a", 0.0371, 0.6678, 0.9304], ["F", "2a", 0.2348, 0.1844, 0.8157], ["F", "2a", 0.2711, 0.6955, 0.6735], ["F", "2a", 0.2839, 0.78, 0.1695], ["F", "2a", 0.4657, 0.1933, 0.5855], ["F", "2a", 0.468, 0.2911, 0.0804]], "relaxed_in": "r²SCAN+U (U = 2.5 eV on Fe)", "starting_structure": "a calculated one from the Alexandria database"}, "ground_state": {"method": "r²SCAN+U", "program": "dft", "energy_above_hull_meV_per_atom": 35, "magnetic_order": "antiferromagnetic"}, "notes_on_the_results": {"notes": ["Every transition is moved up by 0.62 eV, which makes the least direct gap 1.93 eV, as in HSE06. That is also its band gap.", "The transition across r²SCAN+U's least direct gap is forbidden or nearly so: its Kane energy 2|p|²/m is under 0.01 eV. No transition at that point up to 3.0 eV higher has a mean Kane energy of 1 eV.", "Direct absorption that is under 1 per μm, but can still matter in a thick piece, begins at the least direct gap of 1.93 eV.", "The polarisations' onsets lie close together: their spread, from where one reaches 1 per μm to where all do, is 0.02 eV.", "Up to 9 eV, the mean ε₂, smoothed by 0.1 eV, has peaks of 1.6 at 3.2 eV, 1.5 at 3.9 eV, 1.3 at 4.9 eV and 1.2 at 7.0 eV.", "Light of 589 nm lies above the direct gap, so the index there is the real part of a complex one, which we haven't tested and which can change fast with the wavelength. The mean index rises by 0.0548 from 656 to 486 nm, for an Abbe number of 14.1, which doesn't count, since the crystal absorbs at or near those wavelengths.", "Sunlight (AM1.5G) offers 16.3 mA/cm² above the band gap of 1.93 eV, of which a film 500 nm thick on a mirror, with no reflection at its front, absorbs 3.5. With only the radiative loss of a perfect absorber with that gap, a film's efficiency would be 5.1%."]}, "run_times": {"this_property": ["HSE06 single point with band energies (48 atoms, 18 k-points, bands at 8 k-points, spin-polarised): 5.5 min on 32 vCPUs (Intel Xeon).", "r²SCAN+U single point with independent-particle optics (48 atoms, 84 k-points, 42-point k-mesh for the optics, 447 bands, k·p interpolation between the k-points, spin-polarised): 2.9 min on 16 vCPUs (AMD EPYC).", "r²SCAN+U single point with independent-particle optics (48 atoms, 84 k-points, 1 k-point for the optics, 140 empty bands, spin-polarised): 9.9 min on 16 vCPUs (AMD EPYC).", "Together these used 6.3 vCPU-hours."]}}